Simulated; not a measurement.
{"formula": "Ti2PdSb", "space_group": "P4/mmm", "property": "a calculation that gave no result", "of": {"calculation": "a Mössbauer calculation", "settings": {"element": "Sb"}}, "method": {"name": "a Mössbauer calculation, for the crystal as relaxed in r²SCAN", "program": "dft"}, "notes": ["The remaining notes are on the crystal's structure and ground state.", "A non-collinear magnetic order, of which none was calculated, may be lower.", "r²SCAN can give a metal moments that are too large, or that the real one lacks, and can choose the wrong order."], "caution": "The crystal's structure or ground state is in some doubt; see the notes after the results.", "structure": {"cell": {"a": 4.041, "c": 4.228}, "sites": [["Ti", "2e", 0, 0.5, 0.5], ["Pd", "1a", 0, 0, 0], ["Sb", "1c", 0.5, 0.5, 0]], "relaxed_in": "r²SCAN", "starting_structure": "a calculated one from the Alexandria database"}, "ground_state": {"method": "r²SCAN", "program": "dft", "energy_above_hull_meV_per_atom": 66, "magnetic_order": "antiferromagnetic"}, "notes_on_the_results": {"notes": ["The electrons settled in another state when they were calculated again.", "The remaining notes are on the crystal's structure and ground state.", "In its magnetic order, a distortion strains the crystal by up to 0.5% and shifts atoms by up to 0.03 Å, which is averaged out in the structure that is given."]}, "run_times": {"this_calculation": ["r²SCAN single point with electric field gradients, 5 runs (16 atoms, spin-polarised): from 2.0 min (288 k-points) to 7.2 min (726 k-points) on 16 vCPUs (AMD EPYC), summing to 20 min."]}}